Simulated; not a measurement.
{"formula": "Zn5Ga6", "space_group": "C2/m", "property": "optical response and colour of a metal", "method": {"name": "r²SCAN", "program": "dft", "known_error": "In our tests on 21 metals, its reflectance near 633 nm missed the measured one by 4 percentage points in the median, but by 19 to 28 in copper, TiN and AuAl₂, and in an earlier test by 38 in VN."}, "notes": ["The spectrum is that of independent particles, without local fields or spin–orbit coupling. The free electrons' damping isn't calculated, but taken as 0.1 eV. The transitions between bands are smeared by 0.1 eV, and their lifetimes, which would smooth peaks and dips, are left out.", "A reflectance is a flat surface's at normal incidence, and the colour is that of its mirror reflection in daylight. They and ε are means over polarisations. The film is free-standing and has that mean ε, and the sunlight is AM1.5G. The sphere is far smaller than the wavelength, and a value for a range is a mean over photon energy.", "The lowest plasmon is taken as the first energy at which ε₁ rises through zero with an ε₂ under 2, or under 5 if that zero is sharp. The strongest peak of energy loss can lie far higher. Over 8 eV ε₁ often grazes zero, so the plasmon can be many eV wide, and another zero could have counted. Its energy hasn't been tested against measurement."], "caution": "The crystal's structure or ground state is in some doubt; see the notes after the results.", "structure": {"cell": {"a": 5.915, "b": 11.151, "c": 5.807, "beta": 91.84}, "sites": [["Zn", "2a", 0, 0, 0], ["Zn", "4g", 0, 0.2324, 0], ["Zn", "4h", 0, 0.2145, 0.5], ["Ga", "4i", 0.2806, 0, 0.6681], ["Ga", "8j", 0.1942, 0.385, 0.7497]], "relaxed_in": "r²SCAN", "starting_structure": "a calculated one from the Alexandria database"}, "values": {"unscreened_plasma_energy_of_free_electrons_eV": 6.2, "least_unscreened_plasma_energy_over_polarisations_eV": 5.42, "polarisation_of_plasmon_and_onset": "in the direction in which the crystal conducts best", "lowest_plasmon_eV": 13.43, "interband_onset_eV": null, "reflectance_percent": {"450 nm": 80, "550 nm": 79, "633 nm": 77, "650 nm": 77}, "permittivity_at_633_nm": {"ε1": -29, "ε2": 47}, "interband_ε2": {"0.5 eV": 91, "0.75 eV": 78, "1 eV": 74, "1.25 eV": 63, "1.5 eV": 61, "2 eV": 45, "3 eV": 14, "5 eV": 2.5}, "plasmonic_quality_−ε1/ε2_at_633_nm": 0.62, "colour_CIELAB": {"L*": 91, "a*": 0, "b*": -1, "C*": 1}, "sunlight_absorbed_by_an_opaque_piece_percent": 22, "daylight_through_a_10_nm_film_percent": 8, "width_of_hyperbolic_range_eV": 0.0, "absorption_of_a_small_sphere_in_water_um2_per_um3": {"400 to 700 nm": 5.6, "700 to 1350 nm": 2.1}, "mean_interband_ε2_from_800_to_2500_nm": 72}, "ground_state": {"method": "r²SCAN", "program": "dft", "energy_above_hull_meV_per_atom": 87, "magnetic_order": "none"}, "notes_on_the_results": {"notes": ["The free electrons' plasma energy is 6.20 eV (6.8 nearly perpendicular to the ab plane, 6.3 at 8° from a and 5.4 along b). The plasmon is given for light polarised in the direction in which the crystal conducts best. With the transitions between bands, the lowest plasmon lies at 13.43 eV, where that polarisation's ε₁ rises through zero and ε₂, with the free electrons' part, is 0.33.", "For light polarised in the direction in which the crystal conducts best, the ε₂ of the transitions between bands is already over 1 at 0.3 eV, the lowest energy that is looked at, so no onset is given. A clear window, in which it stays under 1 just above the plasmon, is looked for only where the plasmon lies under 5 eV.", "The absorption of a small sphere of it in water has no strong, clear peak between 0.5 and 5 eV, but rises to 59 μm² per μm³ by 5 eV. The sphere's plasmon needs ε₁ near −3.5 and a small ε₂.", "From 1.29 eV to 1.48 eV, ε₁ is negative for one polarisation and positive for another, and that is the widest of several such stretches. But to count as hyperbolic it has to be larger in size than ε₂ in both, and no such range is 0.05 eV wide. Within that stretch it comes nearest at 1.37 eV, where ε is −31 + 51i at 9° from c and 3.5 + 64i along b.", "The remaining notes are on the crystal's structure and ground state.", "The crystal's relaxation moved far from the starting structure."]}, "run_times": {"this_property": ["r²SCAN single point with independent-particle optics (11 atoms, 320 k-points, 80-point k-mesh for the optics, 128 bands, k·p interpolation between the k-points): 41 s on 16 vCPUs (AMD EPYC)."]}}